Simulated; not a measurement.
{"title": "AsH₃(g) → AsH₂* + H*, at two neighbouring rebonded atoms at a step's foot (bare Si and bare Si) on Si(001)-2×1 with rebonded SB steps", "sort": "dissociative adsorption", "process": "epitaxy on Si from the vapour, or its doping, pretreatment or contamination", "equation": "AsH₃(g) → AsH₂* + H*", "surface": "Si(001)-2×1 with rebonded SB steps: a strip of the top layer, three dimers long, that repeats every eight surface spacings. The steps cross its dimer rows, and the lower terrace's first atoms are bonded to their edges. It is clean. The site is two neighbouring rebonded atoms at a step's foot (Si and Si), which are bare. In the equation, * marks a group on the surface.", "molecules": ["arsine"], "series": [{"series": "dissociative adsorption, as the face changes (reaction: AsH₃(g) → AsH₂* + H*; crystal: Si; cover of the other sites: none)", "what_changes": "the face", "here": "(001)-2×1 with rebonded SB steps, at two neighbouring rebonded atoms at a step's foot (bare Si and bare Si)"}, {"series": "dissociative adsorption, as the reaction changes (crystal: Si; face: (001)-2×1 with rebonded SB steps; cover of the other sites: none; at two neighbouring rebonded atoms at a step's foot (bare Si and bare Si))", "what_changes": "the reaction", "here": "AsH₃(g) → AsH₂* + H*"}, {"series": "dissociative adsorption, as the cover of the other sites changes (reaction: AsH₃(g) → AsH₂* + H*; crystal: Si; face: (001)-2×1 with rebonded SB steps; at two neighbouring rebonded atoms at a step's foot (bare Si and bare Si))", "what_changes": "the cover of the other sites", "here": "none"}, {"series": "dissociative adsorption, as the site changes (reaction: AsH₃(g) → AsH₂* + H*; crystal: Si; face: (001)-2×1 with rebonded SB steps; cover of the other sites: none)", "what_changes": "the site", "here": "at two neighbouring rebonded atoms at a step's foot (bare Si and bare Si)"}], "method": {"slab": "The slab has 7 atomic layers, and was built at the bulk's r²SCAN+rVV10 lattice constants. Its lowest two layers are held, as is the underside's ending of H. The top's reconstruction and cover were chosen, and weren't tested against others. For this record DFT relaxed all but the 128 held atoms of the slab's 268 (Si₂₀₄H₆₄), in a periodic cell of 15.37 by 30.75 Å at 90° (4.73 nm²) that is 25 Å high.", "dft": "Plane-wave PAW DFT in our DFT code, with a cutoff of 510 eV (around which the plane waves fade out), the single k-point (0.25, 0.25), Gaussian smearing of 0.02 eV and a dipole correction. Each gas is one molecule in a box, at the same cutoff. Structures were converged on r²SCAN+rVV10's own forces, to 0.03 eV/Å unless a doubt says otherwise, by our optimiser, in which a learned potential only chooses the next point. Each energy is then a single point with a search for lower electronic states, magnetic ones included. The values in HSE06-D3(BJ), rev-vdW-DF2 and RPBE are such single points on r²SCAN+rVV10's structures, and not those methods' own minima or saddles. RPBE has no dispersion term, so can put a state that dispersion binds, as it does a large adsorbed molecule, far too high.", "search": "Paths were searched with the potential PET-MAD (PET-MAD-S 1.6, learned from r²SCAN without spin), with D3(BJ) added. From 2 choices of reacting atoms it relaxed 101 poses with the bonds half made, tried to climb from 7 of them to saddles, and drove the bonds from 10 other starts, and found 5 paths, repeats included. 2 of the lowest paths were then tried in DFT. The record gives one that runs downhill from the gas if there is one, and otherwise the lowest, preferring those without side reactions. Each saddle has a negative curvature in DFT, and was followed down on both sides. A lower path, or another reaction altogether, may exist. Any barrier between the gas and the path's start wasn't searched for in DFT.", "zero_point_terms": "They are harmonic, from the vibrations of 11 atoms at and around the reacting bonds, with all the others held. Each is for r²SCAN+rVV10's own states, and needn't suit a method whose value is between others.", "warnings": "The optimiser's points go through the program's interface for dynamics, which can warn of a trajectory's energy whenever the search jumps to an unrelated structure. A real change of electronic state at a given structure shows against its single point, and is then listed as a doubt."}, "known_errors": ["This sort of step missed our check against measurements. Against 3 measured activation energies of hydrides' and HCl's sticking on Si(001) and Ge(001), with zero-point terms added and the lowest of our mechanisms for each, r²SCAN+rVV10 was off by 0.33 eV on average (98% of their mean size), and too low in each. On the same structures the error was 0.26 eV (77%) in HSE06-D3(BJ), 0.21 eV (62%) in rev-vdW-DF2, 0.19 eV (57%) in RPBE. An apparent activation energy of sticking is only a rough measure of the saddle's energy from the gas.", "In 94 random steps of this kind, a second search with two to four times the tries found a path more than 0.1 eV lower, or one with no barrier, in 6, where barriers averaged 1.0 eV. Six slower ones hadn't ended, and neither search can find a mechanism that wasn't among its routes.", "On our structures, mostly of non-metals, VASP's single points repeated 133 of r²SCAN+rVV10's barriers to 0.008 eV on average (1% of their mean size), and 159 reaction energies to 0.012 eV (1%). A finer k-mesh moved such values by under 0.01 eV on average (under 1%), and by 0.17 eV at most.", "Energies are electronic ones, extrapolated to no smearing, with no zero-point, thermal or entropy terms and no spin–orbit coupling. They hold for this slab and coverage, and the slab's size wasn't varied for this case."], "doubts": ["Some of these results are doubtful; see the notes after them."], "reacting_bonds": {"site_and_mechanism": "AsH₂ goes to a surface Si atom and H to the other", "bonds_to_form": ["As269–Si23", "H270–Si24"], "bonds_to_break": ["As269–H270"]}, "outcome": "One saddle was found on the path.", "values": [{"quantity": "barrier", "definition": "The energy of the saddle less that of the adsorbed complex. The path itself starts 0.56 eV above the latter, and no barrier between those two was calculated.", "eV": null}, {"quantity": "saddle's energy from the gas", "definition": "The energy of the saddle less that of the reactants apart. It's negative where the saddle lies below the gas's level.", "eV": null}, {"quantity": "reverse barrier", "definition": "The energy of the saddle less that of the path's end.", "eV": null}, {"quantity": "adsorption energy", "definition": "The energy of the adsorbed complex less that of the reactants apart. It's negative where the gas binds, before it reacts. Only places near the reacting sites were searched.", "eV": {"r²SCAN+rVV10": -1.05, "HSE06-D3(BJ)": -1.28, "rev-vdW-DF2": -0.89, "RPBE": -0.51}, "agreement": "The slab's 3 methods with dispersion agree on the sign, and span 0.39 eV, or 37% of r²SCAN+rVV10's value. RPBE, without dispersion, has the same sign as r²SCAN+rVV10.", "zero_point_term_to_add_eV": {"r²SCAN+rVV10": 0.08}}, {"quantity": "reaction energy", "definition": "The energy of the path's end less that of the reactants apart. It's negative where the step releases energy. The product is the minimum in which this path ends, and may not be the lowest.", "eV": {"r²SCAN+rVV10": -2.67, "HSE06-D3(BJ)": -2.74, "rev-vdW-DF2": -2.37, "RPBE": -1.99}, "agreement": "The slab's 3 methods with dispersion agree on the sign, and span 0.37 eV, or 14% of r²SCAN+rVV10's value. RPBE, without dispersion, has the same sign as r²SCAN+rVV10.", "zero_point_term_to_add_eV": {"r²SCAN+rVV10": 0.07}}], "notes": ["No rate is given, since the barrier or the vibrations that were calculated don't support one.", "HSE06-D3(BJ)'s values are less sure, since the program warned of the surface before the step, the saddle, the path's end and the adsorbed complex (dispersion reference change).", "In rev-vdW-DF2 the atoms' moments differ much from r²SCAN+rVV10's in the path's end.", "In RPBE the atoms' moments differ much from r²SCAN+rVV10's in the path's end."], "states": {"about": "All of these are r²SCAN+rVV10's, unless a key names another method. An atom's number is its place in the cell, and a bonded neighbour is any atom within about 1.3 times the sum of the covalent radii, which at a saddle can be a mere contact. Energies count from the surface before the step, with any arriving gas far away. An imaginary wavenumber is from DFT's curvature along a direction that the optimiser's model gave, so its size is a lower limit. Stiff vibrations are the harmonic ones above 1300 cm⁻¹, of the atoms around the reacting bonds alone. Bader's charges are left out where their basins were doubtful, and on a slab with covalent bonds between like atoms, where their signs can mislead. Löwdin's are on another scale, and are too positive by the electrons that their orbitals miss, as their mean shows. Atoms' moments are Hirshfeld's. A slab's gap and edges are those of the whole thin slab at its k-points, surface states and underside included, so they aren't the material's own. Those points omit Γ, so they can overstate even the slab's gap, and serve only to compare states. Where a molecule has no bound empty level, its LUMO is a state of its box. The dipole is the whole cell's, and is positive where its positive end is on top.", "in_order": [{"state": "the surface before the step", "is": "a minimum", "bonded_neighbours_Å": {"Si23": "Si54 2.35, Si55 2.35, Si27 2.47", "Si24": "Si55 2.41, Si56 2.42, Si28 2.52"}, "loewdin_charges_e": {"Si23": 0.2, "Si24": -0.1, "mean of all atoms": 0.04}, "gap_eV": {"r²SCAN+rVV10": 0.39, "HSE06-D3(BJ)": 0.65}, "band_edges_from_the_vacuum_eV": {"r²SCAN+rVV10": {"highest_filled": -5.05, "lowest_empty": -4.66}, "HSE06-D3(BJ)": {"highest_filled": -5.15, "lowest_empty": -4.49}}, "dipole_e_Å": -0.39}, {"state": "the arriving gas", "is": "a molecule of AsH₃", "lengths_Å": {"As269–H270": 1.52}, "stiff_vibrations_per_cm": [2189, 2204, 2204], "bonded_neighbours_Å": {"As269": "H272 1.52, H271 1.52, H270 1.52", "H270": "As269 1.52"}, "loewdin_charges_e": {"As269": 0.09, "H270": 0.03, "mean of all atoms": 0.04}, "homo_lumo_gap_eV": {"r²SCAN+rVV10": 6.79, "HSE06-D3(BJ)": 6.85}}, {"state": "the adsorbed complex", "is": "a minimum off the path, the lowest that was found with the gas whole, which may lie at another site", "energy_eV": -1.05, "lengths_Å": {"As269–H270": 1.5, "As269–Si24": 2.42, "As269–Si55": 3.75}, "stiff_vibrations_per_cm": [2215, 2270, 2285], "bonded_neighbours_Å": {"Si24": "Si55 2.39, Si56 2.39, Si28 2.51, As269 2.42", "Si55": "Si91 2.33, Si24 2.39, Si23 2.41, Si87 2.44", "As269": "H270 1.50, H271 1.50, H272 1.50, Si24 2.42", "H270": "As269 1.50"}, "loewdin_charges_e": {"Si24": 0.11, "Si55": 0.02, "As269": 0.45, "H270": 0.08, "mean of all atoms": 0.04}, "gap_eV": {"r²SCAN+rVV10": 0.34, "HSE06-D3(BJ)": 0.62}, "dipole_e_Å": 0.15, "other_bonds_since_the_reactants": "Si1–Si57, Si3–Si59 and Si24–As269 formed, and Si2–Si57 and Si4–Si59 parted"}, {"state": "the path's start", "is": "a minimum", "energy_eV": -0.49, "lengths_Å": {"As269–Si23": 3.24, "H270–Si24": 3.03, "As269–H270": 1.53}, "other_bonds_since_the_reactants": "Si23–H271 formed"}, {"state": "the saddle", "is": "a saddle", "energy_eV": -0.35, "lengths_Å": {"As269–Si23": 2.94, "H270–Si24": 1.97, "As269–H270": 1.71}, "angles_deg": {"H270–As269–Si23": 74, "As269–H270–Si24": 167}, "imaginary_wavenumber_per_cm": 442, "stiff_vibrations_per_cm": [1719, 2179], "bonded_neighbours_Å": {"Si23": "H271 1.87, Si55 2.38, Si54 2.40, Si27 2.49, As269 2.94", "Si24": "Si55 2.38, Si56 2.44, Si28 2.50", "As269": "H272 1.52, H271 1.59, H270 1.71, Si23 2.94", "H270": "As269 1.71"}, "loewdin_charges_e": {"Si23": 0.19, "Si24": -0.09, "As269": 0.19, "H270": 0.01, "mean of all atoms": 0.04}, "gap_eV": {"r²SCAN+rVV10": 0.39, "HSE06-D3(BJ)": 0.67}, "dipole_e_Å": -0.18, "other_bonds_since_the_reactants": "Si23–H271 formed"}, {"state": "the path's end", "is": "a minimum", "energy_eV": -2.67, "lengths_Å": {"As269–Si23": 2.38, "H270–Si24": 1.49, "As269–H270": 3.73}, "stiff_vibrations_per_cm": [2145, 2158, 2167], "bonded_neighbours_Å": {"Si23": "As269 2.38, Si55 2.39, Si54 2.40, Si27 2.51", "Si24": "H270 1.49, Si55 2.38, Si56 2.39, Si28 2.47", "As269": "H271 1.52, H272 1.52, Si23 2.38", "H270": "Si24 1.49"}, "loewdin_charges_e": {"Si23": 0.13, "Si24": 0.18, "As269": 0.02, "H270": -0.04, "mean of all atoms": 0.04}, "moments_muB": {"cell": 0.0, "Si21": -0.31, "Si22": 0.22, "Si1": 0.14, "Si7": 0.12}, "gap_eV": {"r²SCAN+rVV10": 0.37, "HSE06-D3(BJ)": 0.63}, "dipole_e_Å": -0.29}]}, "structures": {"about": "Positions in Å of the reacting groups and the atoms that hold them, with the vacuum along +z. The slab is periodic in its plane, so two bonded atoms may be printed a cell apart. The minima and saddles are r²SCAN+rVV10's.", "the path's start": "Si23 7.69 10.66 13.42; Si24 11.48 10.42 14.01; Si27 7.73 13.16 13.56; Si28 11.48 12.91 13.62; Si54 5.65 9.83 12.53; Si55 9.70 9.81 12.51; Si56 13.33 9.81 12.57; As269 7.93 9.02 16.21; H270 9.39 9.16 15.80; H271 7.52 10.21 15.22; H272 7.67 7.99 15.11", "the saddle": "Si23 7.73 10.65 13.49; Si24 11.42 10.46 13.92; Si27 7.75 13.14 13.56; Si28 11.46 12.94 13.60; Si54 5.67 9.83 12.57; Si55 9.69 9.82 12.42; Si56 13.35 9.80 12.58; As269 8.61 9.80 16.16; H270 10.03 10.15 15.28; H271 7.36 10.18 15.26; H272 8.62 8.39 15.58", "the path's end": "Si23 7.68 10.56 13.72; Si24 11.50 10.53 13.71; Si27 7.74 13.06 13.58; Si28 11.47 12.99 13.58; Si54 5.72 9.85 12.54; Si55 9.59 9.80 12.49; Si56 13.44 9.81 12.50; As269 7.89 9.77 15.96; H270 11.51 10.04 15.12; H271 6.39 9.91 16.20; H272 7.72 8.32 15.50"}, "notes_on_the_results": {"doubts": ["Each slab's structure was made without spin, and wasn't made again where a single point found a lower state, to keep the steps buckled. ", "The path's start lies 0.56 eV above the adsorbed complex. No path up to it was converged, so a higher saddle may lie there. Or a much easier way may start from that complex.", "By the adsorbed complex, Si1–Si57 formed, and Si2–Si57 and Si4–Si59 parted too. The equation doesn't show that, and the energies include it.", "The single point of the path's end has a force of 0.19 eV/Å, where the run that made its structure had 0.02. That run had no spin, and the single point has moments."]}, "run_times": ["relaxations with the learned potential PET-MAD and D3(BJ) (268 atoms): 100 s on 8 vCPUs (AMD EPYC).", "r²SCAN+rVV10 relaxation in our DFT code, with the learned potential PET-MAD choosing the steps, 7 runs (268 to 272 atoms): 208 to 571 s each on 16 vCPUs (AMD EPYC, Intel Xeon).", "a run of our DFT code that needed more memory, 12 runs (268 to 272 atoms): 148 to 510 s each on 16 vCPUs (AMD EPYC, Intel Xeon).", "r²SCAN+rVV10 single point in our DFT code, with a search for lower electronic states, 10 runs (268 to 272 atoms): 359 to 2,081 s each on 32 vCPUs (AMD EPYC, Intel Xeon).", "search for the step's paths with the learned potential PET-MAD and D3(BJ) (272 atoms): 4,263 s on 16 vCPUs (Intel Xeon).", "r²SCAN+rVV10 relaxation of a molecule in our DFT code, with the learned potential PET-MAD choosing the steps (4 atoms): 14 s on 8 vCPUs (AMD EPYC).", "r²SCAN+rVV10 single point of a molecule in our DFT code, with a search for lower electronic states (4 atoms): 15 s on 8 vCPUs (AMD EPYC).", "r²SCAN+rVV10 search for saddles and their ends in our DFT code, with the learned potential PET-MAD choosing the steps (272 atoms): 14,025 s on 16 vCPUs (AMD EPYC).", "rev-vdW-DF2 single point of a molecule in our DFT code, with a search for lower electronic states (4 atoms): 11 s on 8 vCPUs (AMD EPYC).", "RPBE single point of a molecule in our DFT code, with a search for lower electronic states (4 atoms): 7 s on 8 vCPUs (AMD EPYC).", "HSE06-D3(BJ) single point of a molecule in our DFT code, with a search for lower electronic states (4 atoms): 12 s on 8 vCPUs (AMD EPYC).", "rev-vdW-DF2 single point in our DFT code, with a search for lower electronic states (268 atoms): 178 s on 32 vCPUs (AMD EPYC).", "RPBE single point in our DFT code, with a search for lower electronic states (268 atoms): 358 s on 16 vCPUs (AMD EPYC).", "HSE06-D3(BJ) single point in our DFT code, with a search for lower electronic states (268 atoms): 55 s on one H200.", "rev-vdW-DF2 single points on 3 structures in our DFT code, with a search for lower electronic states (272 atoms): 664 s on 32 vCPUs (AMD EPYC).", "RPBE single points on 3 structures in our DFT code, with a search for lower electronic states (272 atoms): 1,253 s on 16 vCPUs (AMD EPYC).", "HSE06-D3(BJ) single points on 3 structures in our DFT code, with a search for lower electronic states (272 atoms): 259 s on one H100.", "r²SCAN+rVV10 force constants by finite differences in our DFT code, 4 runs (268 to 272 atoms): 1,181 to 4,263 s each on 16 vCPUs (AMD EPYC, Intel Xeon).", "r²SCAN+rVV10 force constants by finite differences in our DFT code (4 atoms): 38 s on 8 vCPUs (AMD EPYC)."]}